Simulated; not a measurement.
{"formula": "VCr2Pt9", "space_group": "P4/mmm", "property": "plasma frequency and Fermi velocity", "method": {"name": "r²SCAN", "program": "The DFT code and BoltzTraP2 26.3.1", "known_error": "In our tests on 28 metals, its plasma frequencies missed the measured ones by 13% in the median and were mostly too high, most of all in the magnets Fe and FeSn, at 1.7 and 2.6 times the measured."}, "notes": ["BoltzTraP2 interpolated the bands from 5100 irreducible k-points. The sums over the Fermi surface are at 300 K, without spin–orbit coupling. The plasma frequency is Drude's, unscreened. All electrons are taken to have one mean free path λ, which isn't calculated. Correlations that make electrons heavier are left out.", "These are the figures of the magnetic order that is given, and can change much with that order.", "The remaining notes are on the crystal's structure and ground state.", "r²SCAN puts the magnetic metals Cr, Fe and Co too low in energy beside many of their compounds, so one that has been made can seem unstable, most of all where that element is among its competing phases.", "r²SCAN can give a metal moments that are too large, or that the real one lacks, and can choose the wrong order."], "values": {"plasma_frequency_eV": 4.41, "rms_fermi_velocity_1e5_m_per_s": 3.05, "resistivity_times_mean_free_path_1e-16_ohm_m2": 8.85, "lowest_plasma_frequency_eV": 4.05, "highest_plasma_frequency_eV": 4.59, "resistivity_times_mean_free_path_along_best_axis_1e-16_ohm_m2": 8.2, "resistivity_times_mean_free_path_along_worst_axis_1e-16_ohm_m2": 10.6, "spin_polarisation_of_current_percent": 9}, "structure": {"cell": {"a": 3.893, "c": 11.703}, "sites": [["V", "1a", 0, 0, 0], ["Cr", "2g", 0, 0, 0.336], ["Pt", "1c", 0.5, 0.5, 0], ["Pt", "2e", 0, 0.5, 0.5], ["Pt", "2h", 0.5, 0.5, 0.3318], ["Pt", "4i", 0, 0.5, 0.164]], "relaxed_in": "r²SCAN", "starting_structure": "a calculated one from the Alexandria database"}, "ground_state": {"method": "r²SCAN", "program": "dft", "energy_above_hull_meV_per_atom": 2, "magnetic_order": "ferromagnetic"}, "notes_on_the_results": {"notes": ["The plasma frequency is 4.59 eV in the ab plane and 4.05 along c, with a root mean square of 4.41.", "The resistivity times λ is 8.20 × 10⁻¹⁶ Ω m² in the ab plane and 10.6 along c, with a harmonic mean of 8.85.", "The mean plasma frequency is 3.26 eV for the majority spin and 2.97 eV for the minority spin, which add in squares. In these sums the two spins have 0.91 and 0.28 states per eV and atom, with root-mean-square velocities of 2.58 and 4.23 × 10⁵ m/s. With one relaxation time, the current's spin polarisation is 9%, in favour of the majority spin."]}, "run_times": {"this_property": ["r²SCAN single point with band energies, 30 runs (12 atoms, 648 k-points, spin-polarised): from 23 s (bands at 364 k-points) to 66 s (bands at 320 k-points) on 16 vCPUs (AMD EPYC), summing to 20 min.", "BoltzTraP2, band interpolation and Boltzmann transport, 5 runs (12 atoms): from 9 s (24 bands, 56 irreducible k-points) to 40 s (25 bands, 1,836 irreducible k-points) on 4 vCPUs (AMD EPYC), summing to 80 s.", "BoltzTraP2, band interpolation and Boltzmann transport (12 atoms, 25 bands, 5,100 irreducible k-points): 3.5 min on 32 vCPUs (AMD EPYC).", "Together these used 7.2 vCPU-hours."]}}